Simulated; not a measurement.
{"formula": "BaGaSb3", "space_group": "Cc", "property": "Bader charges", "method": {"name": "r²SCAN+rVV10, with Bader's analysis of the density", "program": "our DFT code", "known_error": "In our tests on over 100 crystals, our DFT code's and VASP's mean charges of an element differed by 0.01 e in the median, and by about 0.3 e at most, in perchlorates, where our DFT code's match a calculation with all the electrons."}, "notes": ["Sites are numbered by element in the order of the structure's list, and are given only where an element's atoms differ by 0.05 e or more.", "A Bader charge is not an oxidation state: in a salt it's usually smaller, and in an alloy it also counts how the atoms share the space.", "Our own script averages the atoms' charges, and gives any maximum of the density on a bond between two like atoms of a non-metal or metalloid to those atoms.", "The values leave out spin–orbit coupling.", "The remaining notes are on the crystal's structure and ground state.", "Without spin–orbit coupling, a narrow gap in r²SCAN+rVV10 of a compound of Sb, Te, Hg or Tl can be too wide as well as too narrow."], "structure": {"cell": {"a": 8.126, "b": 9.733, "c": 8.596, "beta": 92.48}, "sites": [["Ba", "4a", 0, 0.1475, 0], ["Ga", "4a", 0.0373, 0.4833, 0.5613], ["Sb", "4a", 0.2956, 0.3663, 0.1441], ["Sb", "4a", 0.3366, 0.0142, 0.3013], ["Sb", "4a", 0.4886, 0.2541, 0.9053]], "relaxed_in": "r²SCAN+rVV10", "starting_structure": "a calculated one from the Alexandria database"}, "values": {"mean_charges_e": {"Ba": 1.35, "Ga": 0.2, "Sb": -0.51}, "charges_of_unlike_sites_e": {"Sb1": -0.72, "Sb2": -0.52, "Sb3": -0.31}, "mean_basin_volumes_Å3": {"Ba": 29.9, "Ga": 22.4, "Sb": 39.2}}, "ground_state": {"method": "r²SCAN+rVV10", "program": "our DFT code", "energy_above_hull_meV_per_atom": 114, "magnetic_order": "none"}, "run_times": {"this_property": ["Our DFT code, r²SCAN+rVV10 single point with Bader charges (10 atoms, 135 k-points): 18 s on 16 vCPUs (AMD EPYC)."]}}